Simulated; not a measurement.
{"formula": "VCrB4", "space_group": "I-4m2", "property": "orbital make-up of the electronic states", "method": {"name": "r²SCAN, with Löwdin's projections of the states", "program": "our DFT code", "known_error": "In our tests on 61 crystals, our DFT code and VASP agreed within 0.05 eV on a centre and 1 point on a share nine times in ten, but another choice of orbitals often changes a share by 10 to 60% of itself, and typically moves a centre by 0.1 eV, or by 0.3 for an early metal's d and 0.7 for a metal's p."}, "notes": ["Our DFT code projects the states on free atoms' orbitals, made orthogonal by Löwdin's method, and our own script averages over energy, so counts and shares are approximate.", "A shell's centre is the mean energy of the middle 80% of its filled states, over all its element's atoms, and its marks are the means around their 10% and 90% points. Its count includes its share of the bonds, so a formally empty shell has one too.", "Energies are from the Fermi level, and states are counted down to −17 eV. A shell may have gaps between its marks, so its centre is a mean and needn't be a level. Weight in a distant band can pull a mark far out, and the centre too.", "Densities of states are of both spins, and are converged to about 5%, except beside narrow peaks and in dips. Those at the Fermi level are averaged over about 0.1 eV, so beside a steep edge they take in its tail.", "The rest of the states lies in shells that aren't named, such as most elements' outer s, or in no orbital, as between the atoms. Most metals' empty p shells aren't projected on, so their neighbours' counts and shares take in part of that weight.", "The remaining notes are on the crystal's structure and ground state.", "r²SCAN puts the magnetic metals Cr, Fe and Co too low in energy beside many of their compounds, so one that has been made can seem unstable, most of all where that element is among its competing phases.", "r²SCAN can give a metal moments that are too large, or that the real one lacks, and can choose the wrong order."], "caution": "The crystal's structure or ground state is in some doubt; see the notes after the results.", "structure": {"cell": {"a": 3.005, "c": 10.32}, "sites": [["V", "2a", 0, 0, 0], ["Cr", "2c", 0, 0.5, 0.25], ["B", "4e", 0, 0, 0.4165], ["B", "4f", 0, 0.5, 0.6674]], "relaxed_in": "r²SCAN", "starting_structure": "a calculated one from the Alexandria database"}, "values": {"filled_shells": {"V 3d": {"electrons_per_atom": 3.9, "centre_eV": -3.27, "lower_mark_eV": -7.9, "upper_mark_eV": -0.4}, "Cr 3d": {"electrons_per_atom": 5.0, "centre_eV": -3.05, "lower_mark_eV": -7.5, "upper_mark_eV": -0.6}, "B 2p": {"electrons_per_atom": 2.6, "centre_eV": -6.15, "lower_mark_eV": -11.1, "upper_mark_eV": -2.8}}, "states_at_the_fermi_level_per_eV_per_atom": 0.32, "mean_states_per_eV_per_atom_in_ranges_from_the_fermi_level": {"−1.5 to 0 eV": 0.35, "−0.3 to 0 eV": 0.33, "0 to 0.3 eV": 0.37, "0 to 1.5 eV": 0.52}, "shares_at_the_fermi_level_percent": {"V 3d": 45, "Cr 3d": 37, "B 2p": 16, "the rest": 2}, "states_at_the_fermi_level_per_eV_per_atom_of_its_element": {"V 3d": 0.85, "Cr 3d": 0.7, "B 2p": 0.076}}, "ground_state": {"method": "r²SCAN", "program": "our DFT code", "energy_above_hull_meV_per_atom": 16, "magnetic_order": "antiferromagnetic", "kind_of_order_is_decided_in_this_method": false}, "notes_on_the_results": {"notes": ["Within 1.5 eV of the Fermi level the density of states, per eV and atom and averaged over about 0.1 eV, is highest (0.70) at −0.95 eV. It stays above half of that from −1.18 to −0.78 eV. Within 1.5 eV of the Fermi level it is lowest (0.15) at the lower end of that range.", "The remaining notes are on the crystal's structure and ground state.", "Another structure of this formula, one from the Materials Project in space group P6/mmm, lies 16 meV per atom below the crystal.", "The magnetic order is undecided, since the lowest states are too close to rank with confidence.", "In its magnetic order, a distortion shifts atoms by up to 0.01 Å, which is averaged out in the structure that is given."]}, "run_times": {"this_property": ["Our DFT code, r²SCAN single point with density of states (24 atoms, 432 k-points, 1,936-point k-mesh for the density of states, spin-polarised): 58 s on 16 vCPUs (AMD EPYC)."]}}